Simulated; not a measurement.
{"formula": "La2MgPd3As4", "space_group": "P-4m2", "property": "plasma frequency and Fermi velocity", "method": {"name": "r²SCAN", "program": "The DFT code and BoltzTraP2 26.3.1", "known_error": "In our tests on 28 metals, its plasma frequencies missed the measured ones by 13% in the median and were mostly too high, most of all in the magnets Fe and FeSn, at 1.7 and 2.6 times the measured."}, "notes": ["BoltzTraP2 interpolated the bands from 252 irreducible k-points. The sums over the Fermi surface are at 300 K, without spin–orbit coupling. The plasma frequency is Drude's, unscreened. All electrons are taken to have one mean free path λ, which isn't calculated. Correlations that make electrons heavier are left out."], "structure": {"cell": {"a": 4.395, "c": 10.523}, "sites": [["La", "2g", 0, 0.5, 0.2644], ["Mg", "1a", 0, 0, 0], ["Pd", "1b", 0.5, 0.5, 0], ["Pd", "2g", 0, 0.5, 0.6182], ["As", "1c", 0.5, 0.5, 0.5], ["As", "1d", 0, 0, 0.5], ["As", "2g", 0, 0.5, 0.8565]], "relaxed_in": "r²SCAN", "starting_structure": "a calculated one from the Alexandria database"}, "values": {"plasma_frequency_eV": 3.13, "rms_fermi_velocity_1e5_m_per_s": 4.38, "resistivity_times_mean_free_path_1e-16_ohm_m2": 24.6, "lowest_plasma_frequency_eV": 2.09, "highest_plasma_frequency_eV": 3.54, "resistivity_times_mean_free_path_along_best_axis_1e-16_ohm_m2": 19.8, "resistivity_times_mean_free_path_along_worst_axis_1e-16_ohm_m2": 47.8}, "ground_state": {"method": "r²SCAN", "program": "dft", "energy_above_hull_meV_per_atom": 61, "magnetic_order": "none"}, "notes_on_the_results": {"notes": ["The plasma frequency is 3.54 eV in the ab plane and 2.09 along c, with a root mean square of 3.13. On their own k-mesh, these sums have 0.40 states per eV and atom at the Fermi level.", "The resistivity times λ is 19.8 × 10⁻¹⁶ Ω m² in the ab plane and 47.8 along c, with a harmonic mean of 24.6."]}, "run_times": {"this_property": ["r²SCAN single point with band energies (10 atoms, 256 k-points, bands at 50 k-points): 25 s on 4 vCPUs (AMD EPYC).", "r²SCAN single point with band energies, 4 runs (10 atoms, 256 k-points): from 17 s (bands at 105 k-points) to 51 s (bands at 320 k-points) on 16 vCPUs (AMD EPYC), summing to 2.1 min.", "BoltzTraP2, band interpolation and Boltzmann transport, 3 runs (10 atoms, 6 bands): from 3 s (50 irreducible k-points) to 6 s (105 irreducible k-points) on 4 vCPUs (AMD EPYC), summing to 14 s.", "Together these used 36 vCPU-minutes."]}}